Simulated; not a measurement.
{"step": "SiClI3* → SiI3* + Cl*", "face": "PtSi(011)", "about": "Part of a network of reactions for the thermal atomic layer deposition of PtSi on itself. The slab was cut from the crystal at rev-vdW-DF2's lattice (a = 5.657, b = 3.626, c = 5.967 Å), and is 8.2 Å thick, with its lowest 50% of atoms held and Si outermost. In rev-vdW-DF2 it had the lowest surface energy of 37 endings of 9 low-index faces that aren't polar, each in its smallest cell, at chemical potentials midway between those of the film's equilibria with its two neighbouring solids. In rev-vdW-DF2's tests of this slab with Cl, CO and an adatom, a finer k-mesh than the energies' moved an energy of adsorption by up to 0.02 eV (1.4%), and more held layers by 0.11 eV (9.7%), where the percentages are of those energies' mean size.", "method": "Plane-wave PAW DFT in our DFT code. rev-vdW-DF2 made the structures and vibrations, from starts that learned potentials proposed, and r²SCAN+rVV10, optB88-vdW and RPBE are single points on those structures. optB88-vdW is close kin to rev-vdW-DF2, so their agreement shows little, and RPBE has no dispersion, so it binds large fragments too weakly. A star marks what is adsorbed. Each fragment is alone in its cell on a clean face, where a film that grows is crowded and rough. Energies are electronic, with no zero-point energy unless they say so. The slab is Pt48Si48, with its lowest 48 atoms held, in a cell of 1.58 nm² by 27.5 Å, with a dipole correction. Its k-mesh is 2×2 shifted for structures and 2×2 shifted for energies, which are extrapolated from a Gaussian smearing of 0.2 eV. Each energy had a search for lower electronic states. rev-vdW-DF2's also tested for a magnet, and the other methods have spin only where it found one. Wavenumbers are with the slab held still, so by the reduced mass the stretch of a bond to one of its atoms is too low, by up to about half where that atom is much the lighter. Reactants and products are each at their lowest found, and apart, from runs that aren't among those timed here. For a metal complex that any cycle doses, a whole silane, H2, O2, O3 and N2O, that is only among the forms in which it lands from the gas. Free molecules and solids were relaxed in rev-vdW-DF2 too, in cells and meshes of their own, and each method has one cutoff for them and the slab. Atoms count as bonded within 1.22 times the sum of their covalent radii plus 0.1 Å, and hollows of different stacking aren't told apart.", "search": "The learned potential PET-MAD began 36 scans and 80 guesses with the bonds half made, and refined the lowest. Another learned potential climbed from 32 copies of the lowest tops. DFT tried 3 of the lowest paths, and a lower one may exist. Moves between sites and conformers are taken to be faster than the step. One calculator jumped between all these structures, which is the likely cause of any warning on its trajectory's energy.", "known_errors": ["Against 15 barriers of small molecules on Ru, Rh, Ir and NiAl, derived from measurements (three are those of functionals that match molecular beams, one of them RPBE), the mean absolute error was 0.41 eV (46% of the mean size) in rev-vdW-DF2, 0.50 (55%) in r²SCAN+rVV10, 0.35 (39%) in optB88-vdW and 0.16 (18%) in RPBE. On average rev-vdW-DF2 put the 7 from the gas 0.56 eV (77%) too low, the 5 splittings on the surface 0.29 eV (31%) too low and the 3 recombinations 0.28 eV (22%) too high. In rev-vdW-DF2, 29 differences between them of over 0.2 eV (0.87 on average) were 58% off, and 86% had the right sign. So rev-vdW-DF2 missed our pass mark (0.2 eV and 25%, with differences under 50% off and 85% right in sign). RPBE met it. Trends between faces are barely tested. No measured case had a halogen, a precursor or a large ligand, or was on Mo or a silicide.", "A random 162 steps were searched again on PET-MAD alone, about three times as hard and from another seed. In rev-vdW-DF2 its top was over 0.1 eV lower (about 14% of a typical barrier) in 24, and that much higher in 11. Only 10 of the lower ones were converged saddles that lead to the products, and those were at most 0.5 eV lower.", "As a test of the program alone, VASP made r²SCAN+rVV10 single points on the same structures for 1099 steps of smaller fragments without spin. Its barriers differed from our DFT code's by a mean 0.004 eV (0.6% of their mean size), and by at most 0.03."], "outcome": "On the lowest proposed path DFT couldn't converge this step's saddle, so the barrier is only an estimate, which may be too high or too low. The top is no stationary point: DFT relaxed it with its reacting coordinates held where PET-MAD's path was highest, and with springs on any other bond within the adsorbate that was about to part. Its distances from the slab were held too, as a first relaxation slid away from that point or was otherwise unsound. ", "reaction_energy_eV": {"rev-vdW-DF2": -1.57, "r²SCAN+rVV10": -1.84, "optB88-vdW": -1.53, "RPBE": -1.56, "range": "0.31 eV, 19% of their mean size (0.31 eV without RPBE)", "signs": "agree"}, "in_rev-vdW-DF2": {"apart": {"SiClI3*": "no bond to the slab", "Cl*": "Cl to 1 Si", "SiI3*": "Si to 1 Si"}, "at_the_top": {"bonds_to_the_slab_Å": {"I3–Si(s)": [3.0], "I4–Si(s)": [3.05], "I5–Si(s)": [3.04]}, "own_bonds_Å": {"Cl1–Si2": 2.07, "Si2–I3": 2.59, "Si2–I4": 2.56, "Si2–I5": 2.57}, "bader_charge_e": -0.07, "bader_charges_e": {"Cl1": -0.71, "Si2": 1.4, "I3": -0.28, "I4": -0.2, "I5": -0.28}, "work_function_eV": {"clean": 5.07, "with_it": 4.79}, "largest_move_of_a_slab_atom_Å": 0.16, "wavenumbers_cm-1": "43i 15i 20 21 25 41 55 63 78 87 96 132 295 319 517", "structure_Å": "Cl1 0.00 0.00 5.50; Si2 -0.03 0.07 3.43; I3 0.70 2.48 2.82; I4 1.40 -1.69 2.24; I5 -2.53 -0.07 2.83; Si(s) 0.56 2.35 -0.17; Si(s) 2.85 -3.20 0.01; Si(s) -1.96 -0.24 -0.16"}}, "notes": ["SiClI3* is taken as it lands from the gas, with no full bond from its Si to the slab. A form with one may be much lower, and may be the one in which it lands on another face.", "In RPBE the reactant lies above the free molecule at this structure, so that method's rates here mean little."], "doubts": ["Some of these results are doubtful; see the notes after them."], "notes_on_the_results": {"doubts": ["SiClI3* has a pose 1.14 eV lower in rev-vdW-DF2 that counts as broken, though its Si–I distance is only 3.23 Å, so its energy depends on where a bond is taken to end.", "SiI3* has a pose 0.46 eV lower in rev-vdW-DF2 that counts as broken, though its Si–I distance is only 3.31 Å, so its energy depends on where a bond is taken to end.", "On PET-MAD the molecule broke as it landed in 14 of 112 tries, so it probably also has a faster way to split than this one."]}, "run_times": ["a search for a fragment's poses with the learned potential PET-MAD (101 atoms): 656 s on 16 vCPUs (Intel Xeon).", "a search for a step's saddles with the learned potential PET-MAD (101 atoms): 3,439 s on 16 vCPUs (AMD EPYC).", "rev-vdW-DF2 search for a saddle and its ends in our DFT code, with the learned potential PET-MAD choosing the steps (101 atoms): 5,157 s on 16 vCPUs (Intel Xeon).", "rev-vdW-DF2 relaxation of a slab in our DFT code (96 atoms): 43 s on 16 vCPUs (AMD EPYC).", "rev-vdW-DF2 single point on a slab in our DFT code, with a search for lower electronic states, 3 runs (96 to 101 atoms): 36 to 617 s each on 16 vCPUs (AMD EPYC, Intel Xeon).", "r²SCAN+rVV10 single point on a slab in our DFT code, with a search for lower electronic states, 2 runs (96 to 101 atoms): 138 to 139 s each on 16 vCPUs (AMD EPYC).", "optB88-vdW single point on a slab in our DFT code, with a search for lower electronic states, 2 runs (96 to 101 atoms): 39 to 55 s each on 16 vCPUs (AMD EPYC).", "RPBE single point on a slab in our DFT code, with a search for lower electronic states, 2 runs (96 to 101 atoms): 25 to 35 s each on 16 vCPUs (AMD EPYC).", "searches for saddles and their ends with a learned potential, and not DFT (101 atoms): 22 s on one shared H100.", "rev-vdW-DF2 relaxation of a held top in our DFT code, with the learned potential PET-MAD choosing the steps (101 atoms): 92 s on 16 vCPUs (AMD EPYC).", "rev-vdW-DF2 force constants of an adsorbate by finite differences in our DFT code (101 atoms): 1,988 s on 16 vCPUs (Intel Xeon)."]}